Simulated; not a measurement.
{"formula": "CaP5", "space_group": "P2_1/m", "property": "optical response and colour of a metal", "method": {"name": "r²SCAN", "program": "dft", "known_error": "In our tests on 21 metals, its reflectance near 633 nm missed the measured one by 4 percentage points in the median, but by 19 to 28 in copper, TiN and AuAl₂, and in an earlier test by 38 in VN."}, "notes": ["The spectrum is that of independent particles, without local fields or spin–orbit coupling. The free electrons' damping isn't calculated, but taken as 0.1 eV. The transitions between bands are smeared by 0.1 eV, and their lifetimes, which would smooth peaks and dips, are left out.", "A reflectance is a flat surface's at normal incidence, and the colour is that of its mirror reflection in daylight. They and ε are means over polarisations. The film is free-standing and has that mean ε, and the sunlight is AM1.5G. The sphere is far smaller than the wavelength, and a value for a range is a mean over photon energy. The dip is the lowest clear local minimum from 390 to 750 nm, and its place is only rough.", "The lowest plasmon is taken as the first energy at which ε₁ rises through zero with an ε₂ under 2, or under 5 if that zero is sharp. The strongest peak of energy loss can lie far higher."], "caution": "The crystal's structure or ground state is in some doubt; see the notes after the results.", "values": {"unscreened_plasma_energy_of_free_electrons_eV": 2.14, "least_unscreened_plasma_energy_over_polarisations_eV": 0.93, "polarisation_of_plasmon_and_onset": "in the direction in which the crystal conducts best", "lowest_plasmon_eV": 0.72, "interband_onset_eV": 0.69, "width_of_clear_window_above_plasmon_eV": 0.0, "reflectance_percent": {"450 nm": 32, "550 nm": 30, "633 nm": 31, "650 nm": 33}, "permittivity_at_633_nm": {"ε1": 8.5, "ε2": 6.8}, "dip_in_reflectance": {"wavelength_nm": 560, "reflectance_percent": 30}, "interband_ε2": {"0.5 eV": 0.56, "0.75 eV": 2.1, "1 eV": 5.8, "1.25 eV": 5.2, "1.5 eV": 3.9, "2 eV": 6.5, "3 eV": 6.8, "5 eV": 12}, "colour_CIELAB": {"L*": 62, "a*": 1, "b*": -2, "C*": 3}, "sunlight_absorbed_by_an_opaque_piece_percent": 68, "daylight_through_a_10_nm_film_percent": 51, "width_of_hyperbolic_range_eV": 0.36, "absorption_of_a_small_sphere_in_water_um2_per_um3": {"400 to 700 nm": 8.3, "700 to 1350 nm": 4.0}, "mean_interband_ε2_from_800_to_2500_nm": 3.8}, "structure": {"cell": {"a": 4.832, "b": 9.686, "c": 5.487, "beta": 104.74}, "sites": [["Ca", "2e", 0.0576, 0.25, 0.3743], ["P", "2e", 0.2835, 0.25, 0.9213], ["P", "4f", 0.3144, 0.5578, 0.4095], ["P", "4f", 0.3786, 0.5922, 0.0306]], "relaxed_in": "r²SCAN", "starting_structure": "a calculated one from the Alexandria database"}, "ground_state": {"method": "r²SCAN", "program": "dft", "energy_above_hull_meV_per_atom": 61, "magnetic_order": "none"}, "notes_on_the_results": {"notes": ["The free electrons' plasma energy is 2.14 eV (2.9 along a, 2.1 along b and 0.9 perpendicular to the ab plane). The plasmon is given for light polarised in the direction in which the crystal conducts best. With the transitions between bands, the lowest plasmon lies at 0.72 eV, where that polarisation's ε₁ rises through zero and ε₂, with the free electrons' part, is 3.6. With such a loss a zero counts only if its width is under a fifth of its energy, and this one's width is 0.13 eV, which depends on the assumed damping.", "Up to 8 eV, the mean ε₂ of the transitions between bands has local peaks of 6.1 at 1.1 eV, 8.1 at 1.8 eV and 13 at 4.8 eV. For light polarised in the direction in which the crystal conducts best, the ε₂ of the transitions between bands first reaches 1 at 0.69 eV. It is over 1 at the plasmon, so no clear window, in which it would stay under 1, opens there.", "At 633 nm, depending on the polarisation, the reflectance runs from 27 to 35%, a contrast of 8 points.", "Between 0.5 and 5 eV, a small sphere of it in water absorbs with its most prominent peak at 0.67 eV, where its cross-section for each volume is 7.5 μm² per μm³ and ε is −3.3 + 3.5i for the polarisation that absorbs most. By 5 eV that cross-section has risen further, to 34. The sphere's plasmon needs ε₁ near −3.5 and a small ε₂.", "From 0.3 eV, the lowest energy that is looked at, to 0.66 eV the crystal is hyperbolic: ε₁ is negative for one polarisation and positive for another, and in both larger in size than ε₂. The loss matters least at 0.42 eV, where ε is −31 + 11i along a and 9.5 + 1.4i perpendicular to the ab plane. Its upper end is set by the negative ε₁, and just beyond it ε is −3.3 + 3.5i at 4° from a.", "The remaining notes are on the crystal's structure and ground state.", "Another structure of this formula, one built by analogy with a form of YbP₅, in space group P2_1, lies 16 meV per atom below the crystal."]}, "run_times": {"this_property": ["r²SCAN single point with independent-particle optics (12 atoms, 240 k-points, 120-point k-mesh for the optics, 117 bands, k·p interpolation between the k-points): 30 s on 16 vCPUs (AMD EPYC)."]}}